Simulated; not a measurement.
{"formula": "Sc4PtCu2Zn", "space_group": "R-3m", "property": "optical response and colour of a metal", "method": {"name": "r²SCAN", "program": "dft", "known_error": "In our tests on 21 metals, its reflectance near 633 nm missed the measured one by 4 percentage points in the median, but by 19 to 28 in copper, TiN and AuAl₂, and in an earlier test by 38 in VN."}, "notes": ["The spectrum is that of independent particles, without local fields or spin–orbit coupling. The free electrons' damping isn't calculated, but taken as 0.1 eV. The transitions between bands are smeared by 0.1 eV, and their lifetimes, which would smooth peaks and dips, are left out.", "A reflectance is a flat surface's at normal incidence, and the colour is that of its mirror reflection in daylight. They and ε are means over polarisations. The film is free-standing and has that mean ε, and the sunlight is AM1.5G. The sphere is far smaller than the wavelength, and a value for a range is a mean over photon energy. The dip is the lowest clear local minimum from 390 to 750 nm, and its place is only rough.", "r²SCAN puts the filled d bands of Cu too high, so any transitions from them begin too low, in a true metal by some tenths of an eV.", "The lowest plasmon is taken as the first energy at which ε₁ rises through zero with an ε₂ under 2, or under 5 if that zero is sharp. The strongest peak of energy loss can lie far higher. Over 8 eV ε₁ often grazes zero, so the plasmon can be many eV wide, and another zero could have counted. Its energy hasn't been tested against measurement."], "structure": {"cell": {"a": 4.622, "c": 22.725}, "sites": [["Sc", "6c", 0, 0, 0.1228], ["Sc", "6c", 0, 0, 0.3734], ["Pt", "3a", 0, 0, 0], ["Cu", "6c", 0, 0, 0.2447], ["Zn", "3b", 0, 0, 0.5]], "relaxed_in": "r²SCAN", "starting_structure": "a calculated one from the Alexandria database"}, "values": {"unscreened_plasma_energy_of_free_electrons_eV": 3.99, "least_unscreened_plasma_energy_over_polarisations_eV": 3.93, "polarisation_of_plasmon_and_onset": "none, as they are those of the mean ε", "lowest_plasmon_eV": 13.37, "interband_onset_eV": null, "reflectance_percent": {"450 nm": 33, "550 nm": 41, "633 nm": 49, "650 nm": 51}, "permittivity_at_633_nm": {"ε1": -3.0, "ε2": 8.9}, "dip_in_reflectance": {"wavelength_nm": 400, "reflectance_percent": 32}, "interband_ε2": {"0.5 eV": 90, "0.75 eV": 44, "1 eV": 23, "1.25 eV": 15, "1.5 eV": 12, "2 eV": 8.6, "3 eV": 7.4, "5 eV": 10}, "plasmonic_quality_−ε1/ε2_at_633_nm": 0.34, "colour_CIELAB": {"L*": 71, "a*": 2, "b*": 11, "C*": 11}, "sunlight_absorbed_by_an_opaque_piece_percent": 42, "daylight_through_a_10_nm_film_percent": 45, "width_of_hyperbolic_range_eV": 0.0, "absorption_of_a_small_sphere_in_water_um2_per_um3": {"400 to 700 nm": 25, "700 to 1350 nm": 7.9}, "mean_interband_ε2_from_800_to_2500_nm": 31}, "ground_state": {"method": "r²SCAN", "program": "dft", "energy_above_hull_meV_per_atom": 0, "magnetic_order": "none"}, "notes_on_the_results": {"notes": ["The free electrons' plasma energy is 3.99 eV (4.0 across c and 3.9 along c). The mean ε₁ first rises through zero at 2.46 eV, but with an ε₂ of 7.9 that is too damped to count as a plasmon. The lowest zero that is sharp, or has little loss, is the plasmon at 13.37 eV.", "Up to 8 eV, the mean ε₂ of the transitions between bands has a local peak of 11 at 5.2 eV. It is already over 1 at 0.3 eV, the lowest energy that is looked at, so no onset is given. A clear window, in which it stays under 1 just above the plasmon, is looked for only where the plasmon lies under 5 eV.", "The absorption of a small sphere of it in water has no strong, clear peak between 0.5 and 5 eV. The sphere's plasmon needs ε₁ near −3.5 and a small ε₂.", "From 5.19 eV to 5.24 eV, ε₁ is negative for one polarisation and positive for another. But to count as hyperbolic it has to be larger in size than ε₂ in both, and no such range is 0.05 eV wide. Within that stretch it comes nearest at 5.21 eV, where ε is 0.26 + 11i across c and −0.20 + 11i along c."]}, "run_times": {"this_property": ["r²SCAN single point with independent-particle optics (8 atoms, 500 k-points, 67 empty bands, k·p interpolation between the k-points): 35 min on 4 vCPUs (AMD EPYC)."]}}